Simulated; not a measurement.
{"formula": "Hf3TiFe8", "space_group": "R3m", "property": "band gap", "method": {"name": "HSE06, without phonons or spin–orbit coupling", "program": "dft", "known_error": "In our tests HSE06 closed several narrow gaps, of up to 0.3 eV, and an optical one of 0.75 eV. A zero can also be false where the real crystal has a lower symmetry."}, "notes": ["The remaining notes are on the crystal's structure and ground state.", "r²SCAN puts the magnetic metals Cr, Fe and Co too low in energy beside many of their compounds, so one that has been made can seem unstable, most of all where that element is among its competing phases.", "r²SCAN can give a metal moments that are too large, or that the real one lacks, and can choose the wrong order."], "values": {"band_gap_eV": 0.0}, "structure": {"cell": {"a": 4.938, "c": 24.188}, "sites": [["Hf", "3a", 0, 0, 0], ["Hf", "3a", 0, 0, 0.1262], ["Hf", "3a", 0, 0, 0.5032], ["Ti", "3a", 0, 0, 0.6269], ["Fe", "3a", 0, 0, 0.3139], ["Fe", "3a", 0, 0, 0.814], ["Fe", "9b", 0.1668, 0.8332, 0.3968], ["Fe", "9b", 0.1668, 0.8332, 0.8978]], "relaxed_in": "r²SCAN", "starting_structure": "a calculated one from the Alexandria database"}, "ground_state": {"method": "r²SCAN", "program": "dft", "energy_above_hull_meV_per_atom": 1, "band_gap_eV": 0.0, "band_gap_with_spin_orbit_eV": 0.0, "magnetic_order": "ferrimagnetic"}, "notes_on_the_results": {"notes": ["Neither spin has a gap at the Fermi level in HSE06."]}, "run_times": {"this_property": ["HSE06 single point with band energies (12 atoms, 108 k-points, bands at 6 k-points, spin-polarised): 3.6 min on 16 vCPUs (Intel Xeon).", "HSE06 single point (12 atoms, 108 k-points, spin-polarised): 69 s on 16 vCPUs (AMD EPYC).", "Together these used 77 vCPU-minutes."]}}